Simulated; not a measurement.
{"formula": "CrPt3", "space_group": "Pm-3m", "property": "dilute substitutional solute", "of": {"solute": "Si"}, "method": {"name": "r²SCAN supercell, relaxed in a fixed cell and corrected for its strain", "program": "dft", "known_error": "In pure non-magnetic metals, plain r²SCAN missed 22 measured heats of solution by 0.13 eV on average and up to 0.5, 32 changes of volume by 0.6 Å³ and up to 3.8, with transition metals' the worst, and 18 bindings with a vacancy by 0.07 eV and up to 0.2, and all three heats at saturation were 0.3 to 0.7 eV too high; no compound was checked; no magnet was checked in this functional."}, "notes": ["One atom of Si took the place of one of Pt or Cr in an antiferromagnetic supercell of 80 atoms that repeats every 8.7 Å, and the atoms were relaxed in the fixed cell. Each of four unlike sites was calculated.", "The values leave out spin–orbit coupling.", "The remaining notes are on the crystal's structure and ground state.", "A non-collinear magnetic order, of which none was calculated, may be lower.", "r²SCAN can give a metal moments that are too large, or that the real one lacks, and can choose the wrong order."], "caution": "The crystal's structure or ground state is in some doubt; see the notes after the results.", "values": {"replaces": "Pt", "heat_of_solution_from_its_element_eV": -1.12, "chemical_potential_of_the_replaced_atom_for_that_heat_from_its_element_eV": -0.1, "heat_of_solution_at_saturation_eV": 1.04, "change_of_volume_Å3_per_solute_atom": -2.2}, "structure": {"cell": {"a": 3.9}, "sites": [["Cr", "1a", 0, 0, 0], ["Pt", "3c", 0, 0.5, 0.5]], "relaxed_in": "r²SCAN", "starting_structure": "a measured one from the Crystallography Open Database"}, "ground_state": {"method": "r²SCAN", "program": "dft", "energy_above_hull_meV_per_atom": 0, "magnetic_order": "antiferromagnetic", "kind_of_order_is_decided_in_this_method": false}, "notes_on_the_results": {"notes": ["Its heat of solution on Pt is −1.12 eV, counted from Si (space group Fd-3m), so dissolving it gives off heat. That is for the growth of the host that favours the solute most, with a chemical potential, counted from the element at 0 K, of −0.10 eV for Pt, in equilibrium with solid CrPt₂ from our own calculations. The heat would be −1.05 eV on Cr, −0.97 eV on Pt and −0.89 eV on Pt, in the growth that favours each. So those differences needn't be site preferences. The Si prefers the site of Pt to that of Cr by 0.23 eV where the host is grown poorest in Pt, and the site of Pt to that of Cr by 0.02 eV where it is poorest in Cr. At saturation the heat on Pt is 1.04 eV, with chemical potentials, counted from the elements at 0 K, of −2.16 eV for Si and −0.10 eV for Pt, in equilibrium with solid CrPt₂ from our own calculations and solid Pt₅Si₂ from our own calculations. That heat depends on how stable solid CrPt₂ and solid Pt₅Si₂ really are, for which only a predicted structure was used. The higher the heat at saturation, the less dissolves.", "With the Si on Pt, relaxing moves the nearest atoms: 4 Cr by 0.06 Å outwards; 8 Pt by 0.10 Å inwards on average. The Si stays on the site, and as nearest neighbours has 8 Pt at 2.62 to 2.68 Å and 4 Cr at 2.80 Å. By the cell's stress and the host's bulk modulus, each atom of Si would shrink the crystal by 2.2 Å³, or 15% of a mean atom's volume. The Si itself has next to no moment. The cell has a net moment of 0.13 μB.", "On Cr the Si would change the volume by −0.6 Å³, and has 12 Pt at 2.64 to 2.87 Å. On Pt it would change the volume by −2.1 Å³, and has 8 Pt at 2.62 to 2.67 Å and 4 Cr at 2.84 Å. On Pt it would change the volume by −2.0 Å³, and has 8 Pt at 2.66 Å and 4 Cr at 2.80 Å.", "No site between the atoms was calculated. Each cell was relaxed again after the Si had been pushed 0.3 Å off its place, so that no symmetry could hold it. That gained no more than 0.02 eV. A lower form may still have been missed. Zero-point motion and the entropy of vibrations are left out.", "The remaining notes are on the crystal's structure and ground state.", "Learned potentials relaxed some other structures of this formula and put them higher, and DFT didn't calculate them, so one may still be lower.", "The magnetic order is undecided, since the lowest states are too close to rank with confidence.", "In its magnetic order, a distortion strains the crystal by up to 0.5% and shifts atoms by up to 0.04 Å, which is averaged out in the structure that is given."]}, "run_times": {"this_property": ["Choice of a supercell: 1 s on 16 vCPUs (AMD EPYC).", "r²SCAN single point (16 atoms, 700 k-points, spin-polarised): 3.1 min on 16 vCPUs (AMD EPYC).", "r²SCAN single point, 3 runs (spin-polarised): from 3.5 min (16 atoms, 700 k-points) to 11 min (80 atoms, 140 k-points) on 16 vCPUs (AMD EPYC), summing to 21 min.", "r²SCAN single point, 3 runs (80 atoms, 140 k-points, spin-polarised): 12 to 18 min each on 32 vCPUs (Intel Xeon), summing to 45 min.", "r²SCAN relaxation in a fixed cell, 12 runs (80 atoms, 18 k-points, spin-polarised): from 2.8 min (5 steps) to 6.3 min (6 steps) on 16 vCPUs (AMD EPYC), summing to 61 min.", "Together these used 47 vCPU-hours.", "Its runs, timed or not, include those on the perfect crystal, but not any shared ones behind its elements' energies and its competing phases."]}}